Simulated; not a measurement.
{"material": "amorphous La₆₃Si₂₈Hf₉ oxide", "family": "amorphous high-κ oxides", "design": {"base": "La", "second": "Si", "second_percent": 28, "third": "Hf", "third_percent": 9, "fourth": null, "fourth_percent": 0, "nitrogen": 0}, "nominal_atomic_percent": {"Hf": 3.35, "La": 23.46, "O": 62.76, "Si": 10.43}, "method": "One cell of this glass, which learned potentials quenched from the melt and DFT then relaxed. One cell's values scatter about the glass's. Springs kept the hot anions from pairing. So fast a quench leaves more disorder than a real glass has, and the composition may really crystallise or unmix. VASP then calculated the cells in r²SCAN+rVV10 at one k-point, without spin. A cell counts as relaxed if no force is over 0.15 eV/Å. A learned potential proposes how the ions follow a strain or a field, and directions in which it slides are pinned. That can leave one cell's modulus a fifth too high. The moduli are Voigt's averages, an upper bound. Neighbours are counted within 1.32 times the cation's usual distance to its three nearest anions, and their means are over the cations. The mean bond length averages each kind of bond's median. The formation energy is from the elements' crystals and molecules, whose runs had their own cutoff and k-meshes, with no correction. The electrons' responses are plain r²SCAN's. The spectrum is of independent electrons on a finer mesh, with the empty bands raised by HSE06's shift. Tauc's line is fitted where α is 30,000 to 200,000 per cm, and no gap is given where it ends well below the cells' lowest transitions. The index is at 633 nm, from ε∞ in a finite field, with that spectrum's dispersion.", "check_against_measurements": {"summary": "Against measurements on dense films and bulk glasses of oxides and oxynitrides, this method's mean error, and its root-mean-square error in a change, were: density 1% low and 5% (45 cases); Young's modulus 18% low and 21% (29 cases); index 1% high and 3% (34 cases); dielectric constant κ 3% low and 37% (76 cases); Tauc gap 13% low and 23% (31 cases, and 1 with no value). Over amorphous materials of all sorts, they were 1% high and 2% for 50 bond lengths, and 1% high and 13% for 53 coordination numbers. No formation energy or thermal conductivity was compared.", "properties": {"density": {"bar": "met", "least_change_taken_as_resolved": "12%"}, "Young's modulus": {"bar": "missed, with an error in a change of 21% (23% among films), against a bar of 11% and 64% for predicting no change", "least_change_taken_as_resolved": "26%"}, "refractive index": {"bar": "missed, with an error in a change of 4.1% among films, against a bar of 3.5% and 19% for predicting no change", "least_change_taken_as_resolved": "7%"}, "dielectric constant κ": {"bar": "missed, with an error in a change of 37% (45% among films), against a bar of 15% and 90% for predicting no change", "least_change_taken_as_resolved": "57%"}, "Tauc gap": {"bar": "missed, with an error in a change of 23%, against a bar of 9% and 39% for predicting no change", "least_change_taken_as_resolved": "26%"}, "mean bond length": {"bar": "missed, with an error in a change of 2.7% among films, against a bar of 2% and 22% for predicting no change", "least_change_taken_as_resolved": "4%"}, "mean coordination number": {"bar": "missed, with an error in a change of 13% (15% among films), against a bar of 10% and 69% for predicting no change", "least_change_taken_as_resolved": "17%"}}}, "known_limit": "In the comparison with measurements, five of nine films with much La or Zr had a calculated κ of 1.6 to 1.8 times the measured one, though two of LaLuO₃ had a third too little. So a rise in κ that comes from adding either may not be real.", "atoms_in_the_cell": {"Hf": 3, "La": 24, "O": 64, "Si": 11}, "density_g_per_cm3": 5.695, "youngs_modulus_gpa": 90.189, "mean_coordination": 6.184, "mean_bond_length_angstrom": 2.311, "formation_energy_ev_per_atom": -3.579, "bulk_modulus_gpa": 86.048, "shear_modulus_gpa": 34.026, "failures": [], "structure_from_the_learned_potential": {"cubic_cell_side_angstrom": 11.536, "positions_angstrom": {"Hf": [[10.109, 10.616, 1.196], [5.236, 10.762, 9.273], [9.126, 2.679, 0.545]], "La": [[5.826, 1.513, 5.685], [6.502, 2.579, 9.612], [7.944, 8.789, 10.827], [10.287, 8.323, 7.322], [11.502, 4.433, 3.185], [0.864, 3.54, 10.997], [6.937, 5.503, 4.182], [3.703, 3.889, 2.852], [9.342, 5.3, 9.98], [8.155, 9.274, 3.715], [2.728, 8.73, 7.334], [10.094, 0.6, 9.661], [2.222, 7.005, 1.138], [1.827, 10.4, 10.927], [11.184, 11.341, 5.642], [6.667, 6.538, 7.721], [1.021, 0.987, 2.361], [0.427, 8.415, 4.009], [1.624, 5.019, 6.913], [3.712, 10.595, 3.522], [2.634, 1.51, 8.422], [6.46, 0.454, 1.451], [8.781, 3.193, 6.66], [5.875, 5.352, 0.445]], "O": [[2.071, 5.846, 3.368], [3.59, 8.758, 0.499], [6.062, 4.437, 2.537], [8.562, 6.932, 2.954], [9.795, 11.346, 3.251], [1.183, 10.66, 4.053], [6.149, 7.665, 0.803], [6.786, 3.664, 5.683], [6.526, 8.283, 5.514], [1.251, 8.154, 10.562], [8.413, 1.945, 2.383], [9.947, 10.082, 10.819], [2.998, 8.181, 3.273], [5.758, 9.851, 11.069], [7.644, 4.423, 8.428], [2.844, 1.482, 3.958], [1.662, 3.6, 4.958], [3.664, 2.453, 6.273], [7.859, 1.323, 11.092], [5.363, 6.475, 9.725], [2.47, 7.211, 5.6], [3.258, 0.21, 1.272], [7.366, 10.561, 9.037], [11.272, 6.562, 5.403], [5.266, 0.857, 8.114], [4.432, 10.065, 5.756], [10.154, 2.937, 10.173], [1.581, 3.515, 8.643], [8.716, 6.645, 6.245], [5.434, 9.806, 2.145], [0.141, 5.757, 10.36], [7.786, 4.034, 11.293], [8.672, 1.333, 5.057], [9.5, 10.674, 7.526], [4.642, 2.48, 1.047], [9.195, 6.98, 0.345], [3.303, 10.413, 8.991], [1.564, 3.239, 1.828], [8.076, 10.27, 1.408], [11.236, 6.615, 2.175], [10.818, 2.083, 3.711], [2.669, 6.029, 10.031], [9.978, 9.201, 5.126], [10.476, 4.898, 7.198], [0.593, 10.381, 1.324], [10.085, 8.788, 2.242], [3.862, 5.772, 7.715], [9.487, 4.626, 4.754], [3.682, 5.387, 1.096], [0.72, 0.252, 9.304], [4.559, 4.037, 9.797], [6.995, 10.71, 6.396], [2.443, 1.728, 10.923], [5.469, 9.029, 7.865], [0.698, 9.466, 6.647], [1.363, 1.292, 6.289], [10.538, 1.035, 0.638], [4.865, 0.754, 10.722], [4.529, 6.01, 4.279], [10.485, 4.02, 1.088], [8.021, 1.26, 7.854], [5.69, 0.506, 3.688], [0.983, 7.091, 8.169], [8.467, 7.376, 8.964]], "Si": [[4.1, 5.516, 9.294], [9.983, 5.714, 5.854], [3.144, 6.808, 4.18], [2.354, 2.176, 5.345], [7.961, 11.174, 7.666], [1.211, 6.782, 9.737], [3.769, 1.394, 0.252], [5.164, 8.948, 0.794], [9.746, 7.204, 1.848], [5.827, 9.475, 6.331], [9.353, 1.366, 3.589]]}}, "structure_relaxed_by_dft": {"cubic_cell_side_angstrom": 11.49, "positions_angstrom": {"Hf": [[10.069, 10.565, 1.199], [5.216, 10.71, 9.235], [9.081, 2.671, 0.544]], "La": [[5.798, 1.523, 5.671], [6.47, 2.569, 9.576], [7.905, 8.756, 10.767], [10.24, 8.269, 7.28], [11.453, 4.423, 3.176], [0.838, 3.483, 10.95], [6.916, 5.493, 4.185], [3.697, 3.882, 2.841], [9.322, 5.287, 9.932], [8.084, 9.229, 3.687], [2.716, 8.699, 7.316], [10.024, 0.578, 9.624], [2.195, 6.969, 1.119], [1.793, 10.373, 10.893], [11.134, 11.307, 5.642], [6.622, 6.476, 7.668], [1.025, 0.977, 2.351], [0.408, 8.398, 3.941], [1.657, 5.009, 6.886], [3.693, 10.548, 3.52], [2.64, 1.499, 8.386], [6.43, 0.457, 1.46], [8.76, 3.192, 6.661], [5.883, 5.339, 0.461]], "O": [[2.063, 5.824, 3.335], [3.563, 8.729, 0.5], [6.045, 4.396, 2.545], [8.517, 6.85, 2.928], [9.725, 11.287, 3.237], [1.182, 10.634, 4.055], [6.139, 7.641, 0.819], [6.759, 3.684, 5.713], [6.458, 8.23, 5.446], [1.224, 8.151, 10.509], [8.377, 1.949, 2.387], [9.92, 10.025, 10.775], [2.982, 8.167, 3.257], [5.728, 9.826, 11.033], [7.614, 4.408, 8.414], [2.875, 1.494, 3.945], [1.639, 3.604, 4.926], [3.65, 2.509, 6.259], [7.83, 1.301, 11.059], [5.396, 6.474, 9.713], [2.455, 7.179, 5.583], [3.268, 0.19, 1.275], [7.331, 10.501, 8.984], [11.233, 6.52, 5.322], [5.226, 0.854, 8.075], [4.386, 10.036, 5.749], [10.095, 2.915, 10.117], [1.613, 3.521, 8.613], [8.648, 6.592, 6.164], [5.419, 9.76, 2.165], [0.176, 5.727, 10.373], [7.748, 4.014, 11.25], [8.653, 1.333, 5.074], [9.468, 10.631, 7.481], [4.648, 2.465, 1.049], [9.125, 6.933, 0.316], [3.276, 10.38, 8.97], [1.554, 3.218, 1.808], [8.037, 10.222, 1.383], [11.2, 6.591, 2.126], [10.798, 2.055, 3.705], [2.691, 6.064, 9.987], [9.927, 9.154, 5.085], [10.433, 4.912, 7.182], [0.589, 10.285, 1.369], [10.003, 8.734, 2.223], [3.897, 5.801, 7.688], [9.462, 4.558, 4.725], [3.678, 5.369, 1.079], [0.7, 0.306, 9.272], [4.565, 4.043, 9.767], [6.96, 10.649, 6.343], [2.432, 1.696, 10.887], [5.439, 8.967, 7.834], [0.681, 9.444, 6.663], [1.368, 1.287, 6.262], [10.525, 1.028, 0.645], [4.862, 0.763, 10.663], [4.516, 5.987, 4.265], [10.428, 4.015, 1.086], [7.974, 1.256, 7.82], [5.707, 0.486, 3.701], [0.949, 7.045, 8.132], [8.447, 7.351, 8.898]], "Si": [[4.116, 5.532, 9.275], [9.945, 5.681, 5.802], [3.13, 6.789, 4.159], [2.351, 2.188, 5.323], [7.924, 11.123, 7.611], [1.206, 6.765, 9.703], [3.77, 1.379, 0.252], [5.138, 8.915, 0.803], [9.691, 7.148, 1.818], [5.785, 9.421, 6.296], [9.314, 1.361, 3.593]]}}, "run_times": ["melt and quench on the learned potential PET-MAD-S 1.6 (with VASP's single points, to correct its pressure), 6 runs (102 atoms): 6,089 to 8,010 s each on 4 vCPUs (AMD EPYC).", "r²SCAN+rVV10 relaxation in VASP, 6 runs (102 atoms): 351 to 4,466 s each on 16 vCPUs (AMD EPYC, Intel Xeon).", "r²SCAN response to a field in VASP, 4 runs (102 atoms): 1,343 to 4,394 s each on 16 vCPUs (AMD EPYC, Intel Xeon).", "r²SCAN+rVV10 force constants in VASP, 4 runs (102 atoms): 823 to 2,048 s each on 16 vCPUs (AMD EPYC, Intel Xeon).", "r²SCAN+rVV10 elastic constants in VASP, 6 runs (102 atoms): 1,214 to 5,939 s each on 16 vCPUs (AMD EPYC, Intel Xeon).", "HSE06 levels in VASP, 4 runs (102 atoms): 316 to 604 s each on 16 vCPUs (AMD EPYC, Intel Xeon).", "r²SCAN optical spectrum in VASP, 4 runs (102 atoms): 1,256 to 1,611 s each on 16 vCPUs (AMD EPYC, Intel Xeon)."]}